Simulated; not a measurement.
{"formula": "BaSrMnSe3", "space_group": "Pnma", "property": "dielectric response", "method": {"name": "r²SCAN+rVV10 finite displacements for the vibrations and the Born charges, by forces and Berry phases, and HSE06 perturbation theory for the electronic permittivity, at 0 K, in its magnetic order and averaged over that order's domains", "program": "dft", "known_error": "In our tests of this method on magnetic insulators in which HSE06 gave a value, most of them with a U, the electronic permittivity was typically 5% from the measured one (12 crystals, whose mean errors reached 10%), and the static one typically 7% (15, many measured at room temperature, whose mean errors reached 21%)."}, "notes": ["The indices and the reflectance, at normal incidence, hold well below the gap and above the vibrations, and the polarisability is by Clausius and Mossotti's relation. A single permittivity is a mean over directions, and the single index and the reflectance follow from the mean electronic permittivity. The principal indices are listed lowest first, and the birefringence is their spread.", "Tensors have x along a and y in the plane of a and b, and a Born tensor is that of the atom at its site's listed position, with a row for each direction of the field. An element's sites are numbered in the structure's order.", "The listed frequencies are harmonic, at Γ and transverse, with each degenerate set given once. Stability away from Γ wasn't calculated.", "The remaining notes are on the crystal's structure and ground state.", "Without a U, the gap in r²SCAN+rVV10 of a compound with moments on an open d shell can be several times too narrow.", "r²SCAN+rVV10 can choose the wrong magnetic order, or give one to a crystal that really has none."], "caution": "Some of these results are doubtful; see the notes after them.", "structure": {"cell": {"a": 8.972, "b": 4.302, "c": 17.705}, "sites": [["Ba", "4c", 0.2396, 0.25, 0.0408], ["Sr", "4c", 0.0774, 0.25, 0.7821], ["Mn", "4c", 0.1286, 0.25, 0.3639], ["Se", "4c", 0.0048, 0.25, 0.6016], ["Se", "4c", 0.1854, 0.25, 0.226], ["Se", "4c", 0.3823, 0.25, 0.4206]], "relaxed_in": "r²SCAN+rVV10", "starting_structure": "a calculated one from the Open Quantum Materials Database"}, "values": {"static_permittivity": 11.1, "electronic_permittivity": 5.31, "ionic_permittivity": 5.75, "refractive_index": 2.3, "principal_refractive_indices": [2.296, 2.305, 2.311], "birefringence": 0.015, "reflectance_below_the_gap": 0.156, "electronic_polarisability_Å3_per_formula_unit": 24.0, "static_permittivity_tensor": [[11.0, 0, 0], [0, 10.7, 0], [0, 0, 11.5]], "electronic_permittivity_tensor": [[5.31, 0, 0], [0, 5.27, 0], [0, 0, 5.34]], "born_charges_e": [{"site": "Ba", "mean": 2.73, "tensor": [[2.85, 0, 0.04], [0, 2.25, 0], [0.14, 0, 3.1]]}, {"site": "Sr", "mean": 2.4, "tensor": [[2.42, 0, 0.41], [0, 2.65, 0], [0.52, 0, 2.14]]}, {"site": "Mn", "mean": 1.65, "tensor": [[1.47, 0, 0.06], [0, 1.95, 0], [0.07, 0, 1.54]]}, {"site": "Se1", "mean": -2.25, "tensor": [[-2.01, 0, 0.18], [0, -2.89, 0], [0.16, 0, -1.86]]}, {"site": "Se2", "mean": -2.25, "tensor": [[-2.16, 0, 0.02], [0, -1.98, 0], [0.08, 0, -2.6]]}, {"site": "Se3", "mean": -2.29, "tensor": [[-2.57, 0, -0.19], [0, -1.98, 0], [-0.09, 0, -2.31]]}], "infrared_active_frequencies_cm-1": [43, 58, 66, 71, 83, 85, 92, 99, 103, 104, 107, 108, 112, 116, 124, 125, 127, 134, 148, 157, 168, 173, 215, 225, 227, 233, 237], "permittivity_that_each_adds": [0.01, 0.01, 0.01, 0.01, 0.01, 0.35, 0.05, 0.07, 0.0, 0.03, 0.37, 0.12, 1.01, 0.03, 0.73, 1.28, 0.23, 0.51, 0.15, 0.03, 0.0, 0.03, 0.35, 0.01, 0.05, 0.18, 0.13], "other_optical_frequencies_cm-1": [34, 38, 40, 56, 57, 62, 68, 69, 71, 73, 80, 82, 86, 89, 93, 94, 96, 98, 100, 101, 110, 110, 111, 112, 114, 117, 121, 125, 126, 134, 137, 141, 148, 166, 168, 215, 216, 216, 225, 236, 240, 250], "highest_polar_longitudinal_frequency_cm-1": 251}, "ground_state": {"method": "r²SCAN+rVV10", "program": "dft", "energy_above_hull_meV_per_atom": 12, "magnetic_order": "antiferromagnetic"}, "notes_on_the_results": {"notes": ["Those differ slightly, which adds to the error of any difference between the runs, and can by itself fail a check.", "Perturbation theory here doesn't take r²SCAN with spin, so the electronic permittivity is HSE06's, on the same structure. The field's k-mesh was a little too coarse. So HSE06's response is corrected by half of the change that PBEsol+U shows from that mesh to a converged one, since HSE06's electronic permittivity changed by about that share in our tests. Uncorrected, the mean electronic permittivity is 5.23.", "Of the 5.75 that the ions add to the mean permittivity, 1.28 comes from the vibration at 125 cm⁻¹ (kinetic energy 49% Se and 48% Sr), 1.01 from that at 112 cm⁻¹ (35% Se, 33% Ba and 26% Sr) and 0.73 from that at 124 cm⁻¹ (48% Sr, 30% Se and 21% Ba). The lowest vibration that adds 0.1 or more is at 85 cm⁻¹ (87% Se), and adds 0.35. The polar vibrations' mean frequency, weighted by what each adds and taken over inverse squares, is 122 cm⁻¹.", "The lowest optical vibration's kinetic energy is 50% Ba and 40% Se, and the highest one's 52% Mn and 44% Se.", "The structure's symmetry forbids piezoelectricity.", "For comparison, the crystal was relaxed again and calculated wholly in PBEsol, with a U of 3.9 eV on Mn, without dispersion forces. Its volume there is 1.1% smaller. Its gap on the k-mesh is then 1.81 eV. That gives a mean electronic permittivity of 6.11 and a static one of 12.7, with the lowest vibration at 33 cm⁻¹. That relaxation, and any run in PBEsol with phonons or Berry phases, count in this record's times, but not in its values."]}, "run_times": {"this_property": ["r²SCAN+rVV10 finite-difference Γ-point phonons with their ground state (48 atoms, 12 k-points, spin-polarised): 33 min on 16 vCPUs (AMD EPYC).", "r²SCAN+rVV10 single point with Berry-phase polarisation, 37 runs (48 atoms, 32 k-points, spin-polarised): 83 s to 4.9 min each on 16 vCPUs, summing to 1.8 h.", "HSE06 single point (48 atoms, 4 k-points, spin-polarised): 2.0 min on 16 vCPUs (AMD EPYC).", "HSE06 DFPT permittivity and Born charges with their ground state (48 atoms, 4 k-points, spin-polarised): 8.2 h on 32 vCPUs (Intel Xeon).", "PBEsol+U single point, 3 runs (48 atoms, spin-polarised): from 18 s (8 k-points) to 2.8 min (36 k-points) on 16 vCPUs, summing to 4.0 min.", "PBEsol+U single point with band energies, 4 runs (48 atoms, 36 k-points, spin-polarised): from 44 s (bands at 5 k-points) to 2.0 min (bands at 34 k-points) on 16 vCPUs, summing to 5.2 min.", "PBEsol+U DFPT permittivity and Born charges with their ground state (48 atoms, 4 k-points, spin-polarised): 24 min on 16 vCPUs (Intel Xeon).", "PBEsol+U DFPT permittivity and Born charges with their ground state (48 atoms, 12 k-points, further k-points of its own for the field's response, spin-polarised): 3.0 min on 16 vCPUs (AMD EPYC).", "PBEsol+U relaxation (48 atoms, 8 k-points, spin-polarised, 5 steps): 41 s on 16 vCPUs (AMD EPYC).", "PBEsol+U DFPT Γ-point phonons, permittivity and Born charges with their ground state (48 atoms, 12 k-points, 72-point k-mesh for the field's response in a reduced basis, spin-polarised): 3.9 h on 32 vCPUs (Intel Xeon).", "Together these used 436 vCPU-hours."]}}